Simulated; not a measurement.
{"formula": "NbRu", "space_group": "P4/mmm", "property": "electron–phonon coupling and superconductivity", "method": {"name": "An attempt at harmonic phonons and their coupling to the electrons by linear response in r²SCAN, without spin–orbit coupling", "program": "dft", "known_error": "In our tests, several metals that have been made had an imaginary phonon in PBEsol, and of the 48 that didn't, three had one in r²SCAN."}, "notes": ["The remaining notes are on the crystal's structure and ground state.", "A real form can lie above another if it is made at high pressure or temperature. DFT can also misrank two forms, as r²SCAN puts rutile above anatase, and hcp Co above bcc."], "caution": "The crystal's structure or ground state is in some doubt; see the notes after the results.", "structure": {"cell": {"a": 3.051, "c": 3.39}, "sites": [["Nb", "1a", 0, 0, 0], ["Ru", "1d", 0.5, 0.5, 0.5]], "relaxed_in": "r²SCAN", "starting_structure": "a calculated one from the Materials Project"}, "values": {"electron_phonon_coupling_lambda": null, "superconducting_temperature_K": null}, "ground_state": {"method": "r²SCAN", "program": "dft", "energy_above_hull_meV_per_atom": 80, "magnetic_order": "none"}, "notes_on_the_results": {"notes": ["No value is given. In r²SCAN it has an imaginary harmonic phonon, of 5.7i meV at q = (0, 0, 0.33) in the reciprocal axes of the cell that is given. The crystal may distort, or be held by its atoms' own motion, or the functional may be wrong. In that phonon, Ru has 100% of the atoms' mean square displacement. That displacement is 100% along c. Of the mean square motion between Ru and its nearest neighbours (Nb), 38% is along the bonds and the rest across them. The run stops at the first phonon past about 2.5i meV, so any that it hadn't reached may be more strongly imaginary.", "The remaining notes are on the crystal's structure and ground state.", "The crystal lies 80 meV per atom above another structure of this formula, one built by analogy with a form of Nb₅VRu₆, in space group Immm."]}, "run_times": {"this_property": ["r²SCAN single point (2 atoms, 288 k-points): 4 s on 4 vCPUs (AMD EPYC).", "r²SCAN relaxation, 2 runs (2 atoms, 4 steps): 10 s (2,816 k-points) and 16 s (6,656 k-points) on 4 vCPUs (AMD EPYC).", "r²SCAN DFPT electron–phonon coupling with its ground state, Boltzmann resistivity and Eliashberg equations, stopped early after an imaginary phonon (2 atoms, 1,458 k-points, 54-point q-mesh): 79 s on 16 vCPUs (AMD EPYC).", "Together these used 23 vCPU-minutes."]}}